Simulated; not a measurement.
{"formula": "SrIn2O4", "space_group": "Pnma", "property": "elastic stiffness", "method": {"name": "r²SCAN, from the stresses under strains of about 1% with the atoms relaxed, at 0 K", "program": "dft", "known_error": "In our tests of r²SCAN on semiconductors and insulators without moments, the bulk modulus was typically 6% from the measured one (167 crystals), and the shear modulus 4%, mostly too high (57)."}, "notes": ["The constants are the independent ones, in Voigt's notation, with x along a and y in the plane of a and b.", "The first three moduli are a polycrystal's, as Hill's means of Reuss's and Voigt's bounds, and they give the sound speeds and the Debye temperature. The hydrostatic bulk modulus is a single crystal's, in the limit of zero pressure. The minimum conductivity is Cahill's estimate of what vibrations alone would carry in the same solid fully disordered, at high temperature, and isn't the crystal's.", "An elastically stable crystal can still have unstable vibrations.", "The remaining notes are on the crystal's structure and ground state.", "The gap in r²SCAN is typically 20 to 30% too narrow, by our tests."], "structure": {"cell": {"a": 9.85, "b": 3.276, "c": 11.531}, "sites": [["Sr", "4c", 0.2442, 0.25, 0.1526], ["In", "4c", 0.0695, 0.25, 0.3887], ["In", "4c", 0.0812, 0.25, 0.8939], ["O", "4c", 0.0805, 0.25, 0.5745], ["O", "4c", 0.2933, 0.25, 0.8334], ["O", "4c", 0.3792, 0.25, 0.5211], ["O", "4c", 0.4774, 0.25, 0.2828]], "relaxed_in": "r²SCAN", "starting_structure": "a measured one from the Crystallography Open Database"}, "values": {"bulk_modulus_GPa": 147, "shear_modulus_GPa": 71.6, "young_modulus_GPa": 185, "poisson_ratio": 0.29, "elastically_stable": true, "elastic_constants_GPa": {"C11": 225, "C12": 83.7, "C13": 97.1, "C22": 284, "C23": 104, "C33": 247, "C44": 70.6, "C55": 70.0, "C66": 62.5}, "density_g_per_cm3": 6.81, "hydrostatic_bulk_modulus_GPa": 146, "bulk_modulus_bounds_GPa": [146, 147], "shear_modulus_bounds_GPa": [71.1, 72.1], "universal_anisotropy_index": 0.08, "bulk_over_shear_modulus": 2.05, "young_moduli_along_x_y_z_GPa": [179, 230, 187], "linear_compressibilities_along_x_y_z_per_TPa": [2.81, 1.92, 2.14], "longitudinal_sound_speed_km_per_s": 5.96, "transverse_sound_speed_km_per_s": 3.24, "mean_sound_speed_km_per_s": 3.62, "debye_temperature_K": 455, "minimum_lattice_thermal_conductivity_W_per_m_K": 1.2}, "ground_state": {"method": "r²SCAN", "program": "dft", "energy_above_hull_meV_per_atom": 0, "magnetic_order": "none"}, "run_times": {"this_property": ["r²SCAN relaxation in a fixed cell for the elastic constants, 6 runs (28 atoms, 60 k-points): from 30 s (6 steps) to 81 s (5 steps) on 16 vCPUs, summing to 4.9 min."]}}